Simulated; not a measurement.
{"formula": "Fe2TcI8", "space_group": "C2/m", "property": "Bader charges", "method": {"name": "r²SCAN+U+rVV10 (U = 2.5 eV on Fe), with Bader's analysis of the density", "program": "our DFT code", "known_error": "In our tests on over 100 crystals, our DFT code's and VASP's mean charges of an element differed by 0.01 e in the median, and by about 0.3 e at most, in perchlorates, where our DFT code's match a calculation with all the electrons."}, "notes": ["Sites are numbered by element in the order of the structure's list, and are given only where an element's atoms differ by 0.05 e or more.", "A Bader charge is not an oxidation state: in a salt it's usually smaller, and in an alloy it also counts how the atoms share the space.", "Our own script averages the atoms' charges, and gives any maximum of the density on a bond between two like atoms of a non-metal or metalloid to those atoms.", "The values leave out spin–orbit coupling.", "The remaining notes are on the crystal's structure and ground state.", "With spin–orbit coupling a gap in r²SCAN+U+rVV10 is usually too narrow, so it needn't be nearer the real one than the gap without.", "r²SCAN+U+rVV10 can choose the wrong magnetic order, or give one to a crystal that really has none."], "caution": "The crystal's structure or ground state is in some doubt; see the notes after the results.", "values": {"mean_charges_e": {"Fe": 1.01, "Tc": 1.0, "I": -0.38}, "charges_of_unlike_sites_e": {"I1": -0.35, "I2": -0.51, "I3": -0.33}, "mean_basin_volumes_Å3": {"Fe": 15.6, "Tc": 16.1, "I": 45.1}}, "structure": {"cell": {"a": 14.518, "b": 8.217, "c": 6.858, "beta": 89.13}, "sites": [["Fe", "4i", 0.1683, 0, 0.5769], ["Tc", "2a", 0, 0, 0], ["I", "4i", 0.1662, 0, 0.1905], ["I", "4i", 0.3357, 0, 0.6843], ["I", "8j", 0.0701, 0.2364, 0.7573]], "relaxed_in": "r²SCAN+U+rVV10 (U = 2.5 eV on Fe)", "starting_structure": "a calculated one from the Alexandria database"}, "ground_state": {"method": "r²SCAN+U+rVV10", "program": "our DFT code", "energy_above_hull_meV_per_atom": 70, "magnetic_order": "antiferromagnetic", "kind_of_order_is_decided_in_this_method": false}, "notes_on_the_results": {"notes": ["The remaining notes are on the crystal's structure and ground state.", "The crystal's relaxation moved far from the starting structure.", "The magnetic order is undecided, since the lowest states are too close to rank with confidence.", "The gap depends on the order: in r²SCAN+U+rVV10 and on the same k-points, another state, with a net moment of 5.0 μB per formula unit, has a gap that is 0.14 eV narrower.", "In its magnetic order, a distortion strains the crystal by up to 0.2% and shifts atoms by up to 0.02 Å, which is averaged out in the structure that is given.", "The ground state's band edges weren't searched for again with spin–orbit coupling, so its gap with that may be too wide.", "The crystal has moments on Tc, which has no U, and in our tests on such compounds the gap in r²SCAN+U+rVV10 was typically a third of HSE06's."]}, "run_times": {"this_property": ["Our DFT code, r²SCAN+U+rVV10 single point with Bader charges (22 atoms, 72 k-points, spin-polarised): 4.3 min on 16 vCPUs (Intel Xeon)."]}}